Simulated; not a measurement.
{"formula": "Zr3TaNi2", "space_group": "Fmm2", "property": "electric field gradients and quadrupole couplings", "method": {"name": "r²SCAN", "program": "our DFT code", "known_error": "In our tests on 74 crystals, 83 quadrupole couplings of various elements lay typically 10% from the measured ones, and within 25% four times in five, though small ones can be far off."}, "notes": ["The gradients are for atoms at rest. Vzz is the tensor's principal value of largest size. A coupling is the size of eQVzz/h, for the isotope's tabulated quadrupole moment Q (Stone, IAEA, INDC(NDS)-0833, 2021). A site's number counts its element's sites in the structure's order.", "Spin–orbit coupling is left out, which can move the gradients at and beside Ta. In our tests it moved some heavy elements' by next to nothing, and Bi's in Bi₂Se₃ by over half.", "The gradient at Ni is less sure than the known error says. In our repeats of gradients over 0.3 × 10²¹ V/m² that passed our other checks, our DFT code's and VASP's sizes differed by over a quarter at 17 of 48 sites of Ni and 12 of 44 of Ir, against 4% of all others."], "caution": "Some of these results are doubtful; see the notes after them.", "structure": {"cell": {"a": 5.124, "b": 8.957, "c": 9.116}, "sites": [["Zr", "4a", 0, 0, 0], ["Zr", "8c", 0, 0.1614, 0.3381], ["Ta", "4a", 0, 0, 0.6764], ["Ni", "8b", 0.25, 0.25, 0.091]], "relaxed_in": "r²SCAN", "starting_structure": "a calculated one from the Open Quantum Materials Database"}, "values": {"sites": {"Zr1": {"Vzz_1e21_V_per_m2": 2.68, "asymmetry": 0.86, "isotope": "91Zr", "quadrupole_coupling_size_MHz": 11.4, "highest_NQR_line_MHz": 3.09}, "Zr2": {"Vzz_1e21_V_per_m2": -9.39, "asymmetry": 0.62, "isotope": "91Zr", "quadrupole_coupling_size_MHz": 40.0, "highest_NQR_line_MHz": 11.3}, "Ta": {"Vzz_1e21_V_per_m2": -11.5, "asymmetry": 0.57, "isotope": "181Ta", "quadrupole_coupling_size_MHz": 879, "highest_NQR_line_MHz": 182}, "Ni": {"Vzz_1e21_V_per_m2": -1.71, "asymmetry": 0.71, "Vzz_axis": "at 59° to its shortest bond (to Ni)", "isotope": "61Ni", "quadrupole_coupling_size_MHz": 6.7, "highest_NQR_line_MHz": 3.62}}}, "ground_state": {"method": "r²SCAN", "program": "our DFT code", "energy_above_hull_meV_per_atom": 50, "magnetic_order": "none"}, "notes_on_the_results": {"notes": ["By Löwdin's projections, Ni's d orbitals hold 8.79 electrons, and dxy + dx²−y² − (dxz + dyz)/2 − dz² is +0.03, with z along the axis of Vzz. These counts move charge from anions to cations, so they compare only between sites with like neighbours, and to about 0.03 electron. A positive imbalance makes Vzz more positive, but uneven p orbitals, which aren't counted, often outweigh it.", "At Zr1, Zr2 and Ta, a coarser mesh of k-points may change the gradient by up to a quarter, or by 0.04 × 10²¹ V/m² where it is small.", "Where the asymmetry is near 1, Vzz's sign and axis say little."]}, "run_times": {"this_property": ["Our DFT code, r²SCAN single point with electric field gradients, 2 runs (6 atoms): 36 s (1,920 k-points) and 55 s (16×16×16 k-mesh) on 16 vCPUs (Intel Xeon).", "Our DFT code, r²SCAN single point (6 atoms, 864 k-points): 79 s on 4 vCPUs (Intel Xeon).", "Together these used 30 vCPU-minutes."]}}